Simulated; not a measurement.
{"material": "amorphous Si₉₃H₇ at 2.280 g/cm³", "family": "covalent amorphous films", "design": {"base": "Si", "second": "H", "second_percent": 7, "third": null, "third_percent": 0, "fourth": null, "fourth_percent": 0, "packing": 99}, "nominal_atomic_percent": {"H": 7.0, "Si": 93.0}, "method": "One cell of this glass, which learned potentials quenched from the melt and DFT then relaxed. One cell's values scatter about the glass's. Springs hindered gas molecules from forming while it was hot, and where there is Si they also hinder any O from bonding to C or H. The density is an input. So fast a quench leaves far more dangling bonds than a real film has, and the composition may really crystallise or unmix. VASP then calculated the cells in r²SCAN+rVV10 at one k-point, without spin. A cell counts as relaxed if no force is over 0.15 eV/Å. A learned potential proposes how the ions follow a strain or a field, and directions in which it slides are pinned. That can leave one cell's modulus a fifth too high. The moduli are Voigt's averages, an upper bound. Neighbours are counted within 0.4 Å of the sum of their covalent radii but not across four-membered rings, and their means are over the atoms other than hydrogen. The mean bond length averages each kind of bond's median, and leaves out bonds to hydrogen. The formation energy is from the elements' crystals and molecules, whose runs had their own cutoff and k-meshes, with no correction. The electrons' responses are plain r²SCAN's. The spectrum is of independent electrons on a finer mesh, with the empty bands raised by HSE06's shift. The index is at 633 nm, from ε∞ in a finite field, with that spectrum's dispersion. A defect's absorption can pull a cell's index below √ε∞.", "check_against_measurements": {"summary": "Against measurements on deposited films, at their measured densities, this method's mean error, and its root-mean-square error in a change, were: Young's modulus 15% high and 31% (9 cases, and 4 with no value); index 31% high and 76% (10 cases, and 7 with no value); dielectric constant κ 4% low and 23% (13 cases, and 1 with no value). Over amorphous materials of all sorts, they were 1% high and 2% for 50 bond lengths, and 1% high and 13% for 53 coordination numbers. The index did no better than predicting no change. No formation energy or thermal conductivity was compared.", "properties": {"Young's modulus": {"bar": "missed, with an error in a change of 31%, against a bar of 22% and 143% for predicting no change", "least_change_taken_as_resolved": "37%"}, "dielectric constant κ": {"bar": "missed, with an error in a change of 23%, against a bar of 15% and 40% for predicting no change", "least_change_taken_as_resolved": "27%"}, "mean bond length": {"bar": "missed, with an error in a change of 2.7% among films, against a bar of 2% and 22% for predicting no change", "least_change_taken_as_resolved": "4%"}, "mean coordination number": {"bar": "missed, with an error in a change of 13% (15% among films), against a bar of 10% and 69% for predicting no change", "least_change_taken_as_resolved": "17%"}}, "failed": {"refractive index": "an error in a change of 76%, against a bar of 3.5% and 18% for predicting no change"}}, "atoms_in_the_cell": {"H": 8, "Si": 99}, "density_g_per_cm3": 2.28, "youngs_modulus_gpa": 120.483, "mean_coordination": 4.0, "mean_bond_length_angstrom": 2.357, "formation_energy_ev_per_atom": 0.224, "pressure_gpa": 0.35, "bulk_modulus_gpa": 76.493, "shear_modulus_gpa": 48.681, "hse06_gap_between_levels_at_gamma_ev": 0.295, "failures": ["It gave no response to a field. Its ε∞ was very uneven or far too large, as a level in the gap can make it, and is left out."], "structure_from_the_learned_potential": {"cubic_cell_side_angstrom": 12.664, "positions_angstrom": {"H": [[8.935, 6.597, 10.529], [1.667, 6.337, 9.968], [10.116, 6.565, 8.903], [9.798, 8.622, 10.167], [4.971, 8.708, 10.103], [7.635, 8.086, 9.337], [6.287, 9.467, 7.879], [3.243, 5.603, 4.682]], "Si": [[9.969, 5.038, 2.678], [7.542, 11.543, 4.576], [8.684, 9.146, 9.332], [1.346, 1.88, 8.546], [10.917, 0.343, 12.529], [10.088, 12.341, 10.372], [3.401, 11.163, 10.861], [6.454, 4.962, 3.967], [7.767, 5.309, 2.04], [11.315, 10.698, 3.176], [3.893, 11.181, 7.007], [11.111, 7.05, 2.388], [0.322, 11.895, 0.487], [0.385, 3.688, 9.58], [8.046, 11.125, 10.365], [11.332, 2.703, 12.602], [0.683, 4.195, 3.197], [12.075, 0.378, 5.944], [6.666, 9.408, 4.837], [1.747, 10.839, 7.811], [9.204, 2.438, 5.02], [3.87, 12.636, 5.178], [12.188, 10.905, 6.984], [8.605, 8.232, 5.466], [12.494, 8.752, 9.778], [12.026, 9.583, 5.06], [4.31, 3.061, 7.173], [5.945, 4.461, 0.793], [0.651, 6.272, 2.098], [3.064, 1.586, 1.794], [1.754, 12.652, 11.48], [9.123, 0.296, 1.467], [11.657, 10.971, 9.292], [7.511, 5.256, 7.795], [1.618, 9.291, 4.548], [1.814, 8.235, 2.497], [0.959, 5.957, 12.422], [4.532, 7.744, 0.018], [6.859, 10.906, 12.377], [9.866, 1.537, 8.841], [2.216, 5.676, 5.774], [0.041, 7.409, 7.73], [4.073, 7.41, 2.257], [7.577, 1.897, 8.878], [9.919, 0.893, 6.637], [0.052, 9.773, 1.448], [10.755, 3.623, 9.333], [8.217, 7.2, 0.653], [1.248, 5.641, 8.687], [2.656, 11.246, 3.662], [6.135, 2.472, 12.204], [9.546, 4.766, 4.969], [4.635, 10.113, 12.52], [0.834, 12.443, 9.334], [7.704, 9.408, 1.396], [5.322, 9.272, 6.758], [8.371, 11.763, 6.768], [2.025, 9.602, 9.755], [4.176, 2.686, 10.94], [2.909, 3.361, 3.261], [11.393, 3.317, 2.159], [11.991, 0.195, 3.655], [2.392, 2.111, 12.276], [8.999, 10.95, 2.711], [6.65, 3.159, 7.14], [6.895, 0.481, 0.581], [5.948, 0.596, 4.265], [10.879, 8.65, 0.635], [4.497, 5.056, 2.645], [4.567, 12.162, 8.979], [10.769, 7.701, 4.646], [7.657, 6.087, 5.647], [9.739, 3.936, 11.41], [6.355, 6.428, 12.106], [5.138, 0.363, 2.11], [9.879, 5.363, 8.06], [9.415, 9.697, 7.183], [3.445, 5.17, 7.802], [10.225, 1.594, 3.1], [5.749, 9.014, 2.769], [0.293, 4.383, 5.511], [11.266, 5.925, 6.209], [4.381, 10.809, 2.112], [3.698, 8.061, 9.655], [9.746, 6.261, 11.722], [4.226, 4.876, 10.136], [0.877, 2.202, 6.3], [3.677, 1.663, 8.913], [3.079, 6.537, 11.349], [1.326, 0.105, 2.439], [6.516, 5.389, 9.984], [11.847, 7.34, 11.617], [7.566, 3.384, 10.694], [0.676, 3.656, 11.872], [6.918, 12.333, 8.73], [3.049, 2.182, 5.369], [1.935, 7.901, 6.405], [3.983, 7.465, 7.451], [6.908, 2.72, 4.842]]}}, "structure_relaxed_by_dft": {"cubic_cell_side_angstrom": 12.664, "positions_angstrom": {"H": [[8.861, 6.525, 10.504], [1.619, 6.353, 9.957], [10.147, 6.594, 8.921], [9.798, 8.584, 10.191], [4.966, 8.683, 10.084], [7.574, 8.09, 9.404], [6.257, 9.438, 7.913], [3.29, 5.567, 4.803]], "Si": [[9.975, 5.058, 2.632], [7.582, 11.545, 4.569], [8.665, 9.111, 9.383], [1.33, 1.869, 8.542], [10.934, 0.317, 12.54], [10.091, 12.337, 10.373], [3.377, 11.18, 10.859], [6.47, 4.943, 3.968], [7.76, 5.26, 2.018], [11.361, 10.7, 3.131], [3.904, 11.166, 6.982], [11.092, 7.085, 2.362], [0.341, 11.883, 0.495], [0.398, 3.683, 9.59], [8.046, 11.114, 10.375], [11.337, 2.68, 12.6], [0.689, 4.214, 3.191], [12.109, 0.415, 5.916], [6.687, 9.412, 4.853], [1.784, 10.859, 7.817], [9.224, 2.443, 5.027], [3.884, 12.648, 5.17], [12.289, 10.964, 6.925], [8.624, 8.215, 5.473], [12.473, 8.775, 9.78], [12.01, 9.61, 5.048], [4.302, 3.076, 7.156], [5.924, 4.46, 0.758], [0.63, 6.299, 2.114], [3.088, 1.598, 1.785], [1.727, 0.004, 11.474], [9.122, 0.297, 1.464], [11.601, 10.948, 9.214], [7.505, 5.263, 7.806], [1.607, 9.301, 4.535], [1.85, 8.244, 2.495], [0.902, 5.97, 12.431], [4.511, 7.743, 0.005], [6.852, 10.893, 12.382], [9.891, 1.538, 8.844], [2.185, 5.724, 5.81], [0.018, 7.421, 7.765], [4.101, 7.413, 2.263], [7.587, 1.883, 8.864], [9.955, 0.899, 6.642], [0.116, 9.754, 1.428], [10.756, 3.638, 9.349], [8.21, 7.188, 0.659], [1.245, 5.628, 8.679], [2.652, 11.257, 3.654], [6.133, 2.446, 12.188], [9.546, 4.776, 4.93], [4.612, 10.12, 12.516], [0.819, 12.436, 9.324], [7.719, 9.399, 1.398], [5.317, 9.252, 6.758], [8.405, 11.761, 6.765], [2.018, 9.595, 9.746], [4.174, 2.65, 10.919], [2.913, 3.38, 3.25], [11.405, 3.322, 2.154], [12.003, 0.215, 3.637], [2.393, 2.118, 12.274], [9.035, 10.933, 2.703], [6.657, 3.162, 7.14], [6.902, 0.47, 0.576], [5.974, 0.588, 4.263], [10.911, 8.704, 0.612], [4.511, 5.058, 2.64], [4.584, 12.148, 8.958], [10.783, 7.714, 4.623], [7.641, 6.087, 5.647], [9.729, 3.93, 11.439], [6.353, 6.451, 12.096], [5.146, 0.364, 2.109], [9.874, 5.381, 8.088], [9.395, 9.652, 7.231], [3.494, 5.163, 7.904], [10.219, 1.598, 3.093], [5.761, 9.027, 2.779], [0.275, 4.401, 5.516], [11.241, 5.918, 6.209], [4.374, 10.806, 2.115], [3.668, 8.039, 9.681], [9.718, 6.265, 11.697], [4.225, 4.866, 10.223], [0.877, 2.235, 6.3], [3.677, 1.643, 8.889], [3.028, 6.515, 11.386], [1.336, 0.128, 2.433], [6.518, 5.378, 9.994], [11.805, 7.346, 11.581], [7.57, 3.363, 10.683], [0.675, 3.666, 11.895], [6.935, 12.318, 8.717], [3.043, 2.199, 5.351], [1.886, 7.948, 6.412], [3.932, 7.45, 7.448], [6.92, 2.709, 4.85]]}}, "run_times": ["melt and quenches on learned NEPs in LAMMPS, and an anneal on PET-MAD-S 1.6, 6 runs (102 to 108 atoms): 4,293 to 7,049 s each on 4 vCPUs (AMD EPYC).", "r²SCAN+rVV10 relaxation in VASP, 6 runs (102 to 108 atoms): 236 to 539 s each on 16 vCPUs (AMD EPYC, Intel Xeon).", "r²SCAN response to a field in VASP, 2 runs (102 to 107 atoms): 678 to 1,486 s each on 16 vCPUs (AMD EPYC, Intel Xeon).", "r²SCAN+rVV10 force constants in VASP, 2 runs (102 to 107 atoms): 411 to 452 s each on 16 vCPUs (AMD EPYC).", "r²SCAN+rVV10 elastic constants in VASP, 6 runs (102 to 108 atoms): 392 to 953 s each on 16 vCPUs (AMD EPYC, Intel Xeon).", "HSE06 levels in VASP, 4 runs (102 to 107 atoms): 60 to 134 s each on 16 vCPUs (AMD EPYC, Intel Xeon).", "r²SCAN optical spectrum in VASP, 4 runs (102 to 107 atoms): 237 to 341 s each on 16 vCPUs (AMD EPYC, Intel Xeon).", "r²SCAN response to a field in VASP, with no result, 2 runs: 27 to 77 s each on 16 vCPUs (AMD EPYC, Intel Xeon)."]}